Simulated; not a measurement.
{"formula": "SrCaPt10", "space_group": "Pmmm", "property": "orbital make-up of the electronic states", "method": {"name": "r²SCAN, with Löwdin's projections of the states", "program": "our DFT code", "known_error": "In our tests on 61 crystals, our DFT code and VASP agreed within 0.05 eV on a centre and 1 point on a share nine times in ten, but another choice of orbitals often changes a share by 10 to 60% of itself, and typically moves a centre by 0.1 eV, or by 0.3 for an early metal's d and 0.7 for a metal's p."}, "notes": ["Our DFT code projects the states on free atoms' orbitals, made orthogonal by Löwdin's method, and our own script averages over energy, so counts and shares are approximate.", "A shell's centre is the mean energy of the middle 80% of its filled states, over all its element's atoms, and its marks are the means around their 10% and 90% points. Its count includes its share of the bonds, so a formally empty shell has one too.", "Energies are from the Fermi level, and states are counted down to −12 eV. A shell may have gaps between its marks, so its centre is a mean and needn't be a level. Weight in a distant band can pull a mark far out, and the centre too.", "Densities of states are of both spins, and are converged to about 5%, except beside narrow peaks and in dips. Those at the Fermi level are averaged over about 0.1 eV, so beside a steep edge they take in its tail.", "The rest of the states lies in shells that aren't named, such as most elements' outer s, or in no orbital, as between the atoms. Most metals' empty p shells aren't projected on, so their neighbours' counts and shares take in part of that weight.", "The empty d shells of Sr and Ca are projected on for the shares, and not for the counts.", "The d shells of Sr and Ca are wide enough to take in part of the neighbours' states, so their weight at the Fermi level can be too high.", "These states are calculated without spin–orbit coupling, which would split Pt 5d."], "structure": {"cell": {"a": 4.37, "b": 5.402, "c": 9.36}, "sites": [["Sr", "1a", 0, 0, 0], ["Ca", "1g", 0, 0.5, 0.5], ["Pt", "1d", 0.5, 0, 0.5], ["Pt", "1f", 0.5, 0.5, 0], ["Pt", "2q", 0, 0, 0.3374], ["Pt", "2r", 0, 0.5, 0.1715], ["Pt", "4v", 0.5, 0.2506, 0.252]], "relaxed_in": "r²SCAN", "starting_structure": "a calculated one from the Alexandria database"}, "values": {"filled_shells": {"Pt 5d": {"electrons_per_atom": 9.0, "centre_eV": -3.2, "lower_mark_eV": -5.7, "upper_mark_eV": -1.0}}, "states_at_the_fermi_level_per_eV_per_atom": 0.54, "mean_states_per_eV_per_atom_in_ranges_from_the_fermi_level": {"−1.5 to 0 eV": 1.17, "−0.3 to 0 eV": 0.53, "0 to 0.3 eV": 0.64, "0 to 1.5 eV": 0.45}, "shares_at_the_fermi_level_percent": {"Pt 5d": 83, "Sr 4d": 2, "Ca 3d": 1, "the rest": 14}, "states_at_the_fermi_level_per_eV_per_atom_of_its_element": {"Sr 4d": 0.11, "Ca 3d": 0.08, "Pt 5d": 0.54}}, "ground_state": {"method": "r²SCAN", "program": "our DFT code", "energy_above_hull_meV_per_atom": 2, "magnetic_order": "none"}, "notes_on_the_results": {"notes": ["Within 1.5 eV of the Fermi level the density of states, per eV and atom and averaged over about 0.1 eV, is highest (2.02) at the lower end of that range. Within 1.5 eV of the Fermi level it is lowest (0.19) at +1.05 eV."]}, "run_times": {"this_property": ["Our DFT code, r²SCAN single point with density of states, 2 runs (12 atoms, 224 k-points, 1,260-point k-mesh for the density of states): 35 to 38 s each on 16 vCPUs (AMD EPYC).", "Of these, the runs added for the analysis of the shells (methods run: r²SCAN) used 9.3 vCPU-minutes.", "Of these, the runs added for the analysis of the Fermi level (methods run: r²SCAN) used 10 vCPU-minutes.", "A calculation may also rest on runs that weren't added for it."]}}